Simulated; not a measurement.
{"formula": "RuSeS", "space_group": "P2_13", "property": "infrared spectrum", "method": {"name": "r²SCAN, from the harmonic vibrations at Γ and the Born charges", "program": "dft", "known_error": "In our tests of r²SCAN on 200 measured infrared and Raman lines of 41 crystals, half of the frequencies were within 1.6% and nine in ten within 7%, soft ones worst, but no intensity was compared with a measurement."}, "notes": ["By symmetry, the optical modes are 3A + 3E, seen in Raman spectra alone; and 8T, seen in both Raman and infrared spectra.", "Only a few kinds of bond are examined in naming a mode's motion, so it may also stretch others.", "The lines are at their harmonic, transverse frequencies. Stability away from Γ wasn't calculated. Intensities are areas, averaged over directions and for a mole of the formula as it's written. A relative one has the largest as 100, and is null where symmetry forbids the line. Only the main shares of the kinetic energy are given."], "structure": {"cell": {"a": 5.804}, "sites": [["Ru", "4a", 0.008, 0.008, 0.008], ["Se", "4a", 0.3821, 0.3821, 0.3821], ["S", "4a", 0.6151, 0.6151, 0.6151]], "relaxed_in": "r²SCAN", "starting_structure": "a calculated one from the Materials Project"}, "values": {"infrared_active_lines": 8, "strongest_line_cm-1": 361, "its_intensity_km_per_mol": 482, "total_intensity_km_per_mol": 1014, "highest_polar_longitudinal_frequency_cm-1": 382, "lines": [{"frequency_cm-1": 154, "symmetry": "A", "relative_intensity": null, "raman_active": true, "kinetic_energy": "Ru 56%, Se 39%"}, {"frequency_cm-1": 158, "symmetry": "T", "relative_intensity": 0, "raman_active": true, "kinetic_energy": "Ru 58%, Se 34%"}, {"frequency_cm-1": 173, "symmetry": "E", "relative_intensity": null, "raman_active": true, "kinetic_energy": "Ru 58%, Se 38%"}, {"frequency_cm-1": 209, "symmetry": "T", "relative_intensity": 13, "raman_active": true, "kinetic_energy": "Ru 64%, Se 34%"}, {"frequency_cm-1": 223, "symmetry": "A", "relative_intensity": null, "raman_active": true, "kinetic_energy": "Se 58%, Ru 42%"}, {"frequency_cm-1": 231, "symmetry": "T", "relative_intensity": 0, "raman_active": true, "kinetic_energy": "Se 71%, Ru 28%"}, {"frequency_cm-1": 247, "symmetry": "E", "relative_intensity": null, "raman_active": true, "kinetic_energy": "Se 61%, Ru 35%"}, {"frequency_cm-1": 251, "symmetry": "T", "relative_intensity": 18, "raman_active": true, "kinetic_energy": "Se 54%, Ru 44%"}, {"frequency_cm-1": 271, "symmetry": "T", "relative_intensity": 56, "raman_active": true, "kinetic_energy": "Se 60%, Ru 33%"}, {"frequency_cm-1": 336, "symmetry": "E", "relative_intensity": null, "raman_active": true, "kinetic_energy": "S 93%", "motion": "stretches Ru–S"}, {"frequency_cm-1": 336, "symmetry": "A", "relative_intensity": null, "raman_active": true, "kinetic_energy": "S 94%", "motion": "stretches Se–S"}, {"frequency_cm-1": 344, "symmetry": "T", "relative_intensity": 10, "raman_active": true, "kinetic_energy": "S 92%", "motion": "stretches Ru–S"}, {"frequency_cm-1": 361, "symmetry": "T", "relative_intensity": 100, "raman_active": true, "kinetic_energy": "S 83%, Ru 16%", "motion": "stretches Ru–S"}, {"frequency_cm-1": 368, "symmetry": "T", "relative_intensity": 14, "raman_active": true, "kinetic_energy": "S 89%", "motion": "stretches Ru–S and Se–S"}]}, "ground_state": {"method": "r²SCAN", "program": "dft", "energy_above_hull_meV_per_atom": 18, "magnetic_order": "none"}, "notes_on_the_results": {"notes": ["The Born charges, as means over directions and each element's atoms, are −4.09 for Ru, 2.24 for Se and 1.86 for S. A flat surface's strongest phonon polariton, at which the permittivity is −1, lies at 381 cm⁻¹.", "The remaining notes are on the crystal's structure and ground state.", "At its size, the gap in r²SCAN is typically 20 to 40% too narrow, by our tests, and can be under half the real one."]}, "run_times": {"this_property": ["r²SCAN DFPT Γ-point phonons, permittivity and Born charges with their ground state (12 atoms, 108 k-points, further k-points of its own for the field's response): 2.1 min on 4 vCPUs (Intel Xeon 6975P-C)."]}}